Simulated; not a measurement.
{"property": "binding energies and charge levels of a defect pair", "host": "litharge-type SnO", "formula": "SnO", "space_group": "P4/nmm", "defect": "Ga on a site of Sn next to Na on a site of Sn", "symbol": "Ga_Sn–Na_Sn", "method": "The defects' values and the gaps are calculated by DFT, and not measured. The main ones are the hybrid HSE06's, with r²SCAN's beside them where those were obtained. The program is the DFT code, a plane-wave PAW code, at 420 eV, with one mean-value k-point in each supercell. In every functional the cell is held at r²SCAN's lattice, and the host's sites and the distances between them are r²SCAN's. At each charge r²SCAN relaxed many starts in the small cell (sites, bonds made or broken, spins and random moves), and the best of those in the main cell. HSE06 then relaxed the best few at the charges that might be stable, with further starts where a carrier might settle on one atom. Charged cells have Kumagai and Oba's correction (Phys. Rev. B 89, 195205), by our own code, with the static permittivity. Band edges are the perfect crystal's in the same functional, a hybrid's from a coarse mesh plus r²SCAN's change to a fine one, and they aren't shifted to the measured gap. As a check of the size, r²SCAN's lowest structures were relaxed again in the large cell. There is no spin–orbit coupling, dispersion term or vibrational energy. Each run's spin is collinear and fixed. Open shells with no net spin were tried only on dangling bonds in a covalent crystal, or where some moments had turned over by themselves. Holes on separate anions were mostly tried only with parallel spins, so their net spin is undecided.", "known_error": "Against 60 measured levels of pairs, most of them in Si and none a deep one in an oxide, this method's HSE06 missed by 0.09 eV on average and by at most 0.42, so close levels or spins may be in the wrong order, and 14 of the 60 came out metastable or at or beyond a band's edge. Against 18 measured binding energies HSE06 missed by 0.21 eV on average and by at most 0.74, nearly always binding too strongly. Other functionals' values weren't checked against measurements. Levels in wide-gap oxides and nitrides are probably less sure, since they move with the share of exact exchange. The large cell moved about 95% of r²SCAN's levels and bindings by 0.09 eV or less, though it tends to move a layered host's further. Searching 61 defects again, with three times the random moves, found a lower state in HSE06 for 5 of them, by 0.2 to 0.5 eV, and at 7 of 183 stable charges.", "definitions": "The two parts are nearest neighbours of their kinds of site, and an interstitial lies beside its partner or on an atom beside it. A binding energy is the separate parts' energy less the pair's, so it's positive where they attract. At a fixed charge the parts share it in the cheapest way that their counted states allow, which may leave a hole (h⁺) or an electron (e⁻) to the crystal. At a given Fermi level each has its own stable charge, and electrons come and go at that level. A neutral defect is the lowest of its neutral state and its charged ones with their carriers given to the crystal, at the band's edge or self-trapped. Each charge has the lowest sites, shape and spin that were found for it, so a level may join states on unlike sites. Levels are thermodynamic. Stable charges, structures and unlabelled values are HSE06's. A level at or just beyond an edge is of a localised state, and may lie inside the real gap, above all where HSE06's is too narrow. Another functional's values are for the same charges, from its own valence band, and may lie outside its own gap. They're left out where no such state was obtained in it, or its lowest isn't counted. A state isn't counted if a carrier has over 30% of its weight spread on the far half of the atoms, so shallow, hydrogen-like levels are missing, and such a donor or acceptor shows as charged across the gap. Nor is one in which the host breaks down at an extreme charge, by joining its anions with more holes than the parts bring or by further atoms leaving their sites, though most that have a milder charge's shape do count, as do most pairs with v_O at +2. Such states weren't searched in full. A state's energy is its cell's less the perfect cell's, with its electrons exchanged at the valence band's top and no reservoir for its atoms. Its nearest atoms are in Å from its middle. An atom's moment is the spin in its share of the cell, which can be a neighbour's dangling bond's. A small v is a vacancy.", "notes_with_values_in_HSE06_unless_they_name_another_method": [], "band_gap_eV": {"HSE06": 0.61, "r2SCAN": 0.37}, "binding_energies": {"at_fixed_charge": [{"reaction": "Ga_Sn(+1) + Na_Sn(-1) → Ga_Sn–Na_Sn(0)", "binding_eV": {"HSE06": 0.35}}, {"reaction": "Ga_Sn(-1) + Na_Sn(-1) → Ga_Sn–Na_Sn(-2)", "binding_eV": {"HSE06": -0.09, "r2SCAN": -0.09, "r2SCAN_in_the_large_cell": -0.07}}], "by_fermi_level_in_HSE06": [{"fermi_level": "the valence band's top", "reaction": "Ga_Sn(+1) + Na_Sn(-1) → Ga_Sn–Na_Sn(0)", "binding_eV": {"HSE06": 0.35}}, {"fermi_level": "mid-gap", "reaction": "Ga_Sn(-1) + Na_Sn(-1) → Ga_Sn–Na_Sn(0) + 2 e⁻", "binding_eV": {"HSE06": 0.13}}, {"fermi_level": "the conduction band's bottom", "reaction": "Ga_Sn(-1) + Na_Sn(-1) → Ga_Sn–Na_Sn(-2)", "binding_eV": {"HSE06": -0.09}}], "between_neutral_defects_in_HSE06": {"binding_eV": {"HSE06": 0.51}, "with_their_carriers_in_the_crystal": ["Na_Sn(-1)"]}}, "stable_charges_in_HSE06": [0, -2], "charge_transition_levels": [{"transition": "(0/-2)", "above_valence_band_eV": {"HSE06": 0.42, "r2SCAN": 0.19, "r2SCAN_in_the_large_cell": 0.17}, "below_conduction_band_in_HSE06_eV": 0.2}], "levels_of_metastable_charges_between": [{"transition": "(0/-1)", "above_valence_band_eV": {"HSE06": 0.48, "r2SCAN": 0.19}, "below_conduction_band_in_HSE06_eV": 0.13}, {"transition": "(-1/-2)", "above_valence_band_eV": {"HSE06": 0.35, "r2SCAN": 0.19}, "below_conduction_band_in_HSE06_eV": 0.27}], "parts_alone": {"Ga_Sn": {"stable_charges_in_HSE06": [1, 0, -1], "charge_transition_levels": [{"transition": "(+1/0)", "above_valence_band_eV": {"HSE06": 0.16}, "below_conduction_band_in_HSE06_eV": 0.45}, {"transition": "(0/-1)", "above_valence_band_eV": {"HSE06": 0.23}, "below_conduction_band_in_HSE06_eV": 0.39}]}, "Na_Sn": {"stable_charges_in_HSE06": [-1], "charge_transition_levels": []}}, "states": [{"method": "HSE06", "charge": 0, "stable_for_fermi_levels_eV": [0.0, 0.42], "net_spin_μB": 0, "structure": "One O lies between the sites, with 1 Ga at 1.80 Å and 1 Sn at 2.10 Å. One Ga lies 0.35 Å from a 4-fold site of Sn, with 4 O at 1.80 to 1.89 Å. One Na lies on a 4-fold site of Sn, with 4 O at 2.31 to 2.44 Å. A 4-fold site of O is empty, 3.18 Å from the O, 2.31 Å from the Ga and 4.29 Å from the Na. Of the host's other atoms, these have drawn apart: Sn–O from 2.22 to 3.00 Å and Sn–O from 2.22 to 3.00 Å.", "energy_eV": {"HSE06": 6785.697}, "of_which_Kumagai_Oba_correction_eV": 0, "nearest_atoms": ["O 0.57 0.17 -2.01", "Ga 0.46 -0.21 -0.25", "Na -1.40 -1.87 1.62", "O -1.17 0.29 0.51", "O 0.66 -1.95 0.44", "O 2.04 0.40 0.57", "Sn 1.92 1.58 -2.80", "Sn -1.58 1.84 1.85", "O -3.50 -1.85 0.65", "O -1.44 -3.93 0.53", "Sn 2.37 1.99 1.89", "O -1.31 3.59 0.65", "O 2.03 3.69 0.62", "Sn 0.34 4.01 -0.65", "O 2.31 0.04 -4.24", "O 0.35 1.94 -4.25", "Sn 2.28 -1.91 -3.14", "Sn -1.57 1.86 -3.13", "Sn -1.45 -1.85 -3.14"], "next_state_found": {"method": "HSE06", "higher_by_eV": {"HSE06": 0.03}, "net_spin_μB": 0, "structure": "One Ga lies 0.95 Å from a 4-fold site of Sn, with 4 O at 1.86 to 1.92 Å. One Na lies on a 4-fold site of Sn, with 4 O at 2.28 to 2.38 Å. Those two atoms are 3.06 Å apart."}}, {"method": "HSE06", "charge": -1, "stable_for_fermi_levels_eV": null, "net_spin_μB": 1, "structure": "One Ga lies 0.35 Å from a 4-fold site of Sn, with 4 O at 1.93 to 2.06 Å. One Na lies on a 4-fold site of Sn, with 4 O at 2.31 to 2.33 Å. Those two atoms are 3.76 Å apart. Its largest moments, in μB, are 0.52 on Ga.", "energy_eV": {"HSE06": 6786.182}, "of_which_Kumagai_Oba_correction_eV": 0.269}, {"method": "HSE06", "charge": -2, "stable_for_fermi_levels_eV": [0.42, 0.61], "net_spin_μB": 0, "structure": "One Ga lies on a 4-fold site of Sn, with 4 O at 2.22 to 2.33 Å. One Na lies on a 4-fold site of Sn, with 4 O at 2.31 to 2.35 Å. Those two atoms are 3.78 Å apart.", "energy_eV": {"HSE06": 6786.528}, "of_which_Kumagai_Oba_correction_eV": 0.696, "nearest_atoms": ["Ga 0.94 0.93 1.35", "Na -0.94 -0.93 -1.35", "O 0.92 2.84 2.50", "O 2.85 0.93 2.49", "O 0.92 -0.98 2.59", "O -0.96 1.08 -2.50", "O 1.09 -0.97 -2.49", "O -1.03 0.93 2.60", "O -0.97 -2.97 -2.48", "O -3.00 -0.94 -2.46"], "next_state_found": {"method": "HSE06", "higher_by_eV": {"HSE06": 0.19}, "net_spin_μB": 0, "structure": "One Ga lies on a 4-fold site of Sn, with 4 O at 2.02 to 2.42 Å. One Na lies on a 4-fold site of Sn, with 4 O at 2.30 to 2.33 Å. Those two atoms are 3.66 Å apart."}}], "search": {"charges_tried": [-4, -3, -2, -1, 0, 1], "r2SCAN_relaxations_in_the_small_cell": 335, "r2SCAN_relaxations_in_the_main_cell": 31, "HSE06_relaxations": 12}, "host_crystal": {"lattice": "relaxed in r²SCAN", "primitive_cell_Å": ["3.8076 0.0000 0.0000", "0.0000 3.8076 0.0000", "0.0000 0.0000 4.9395"], "atoms_Å": ["Sn 0.9519 0.9519 1.1471", "Sn 2.8557 2.8557 3.7924", "O 2.8557 0.9519 0.0000", "O 0.9519 2.8557 0.0000"], "static_permittivity_in_r2SCAN_xx_yy_zz": [20.8, 20.8, 11.6], "supercells": {"small": {"atoms": 72, "nearest_image_Å": 11.3}, "main": {"atoms": 120, "nearest_image_Å": 13, "matrix": [[-1, -2, 2], [2, 1, 2], [-2, 3, 0]], "k_point": [0.23, -0.23, -0.25]}, "large": {"atoms": 240, "nearest_image_Å": 17}}}, "run_times": ["search of many r²SCAN relaxations, four at a time, in the small cell, 9 runs (72 atoms): 980 to 1,813 s each on 16 vCPUs (AMD EPYC).", "r²SCAN relaxation, in the main cell, 34 runs: 53 to 273 s each on 8 vCPUs (AMD EPYC, Intel Xeon).", "HSE06 band edges, in the primitive cell (4 atoms): 7 s on 32 vCPUs (AMD EPYC).", "r²SCAN band edges, in the primitive cell, 2 runs (4 atoms): 6 to 8 s each on 32 vCPUs (AMD EPYC).", "HSE06 relaxation, in the main cell, 13 runs: 6 to 13 s each on one H100.", "r²SCAN relaxation, in the large cell, 3 runs: 5 to 6 s each on one H100."]}